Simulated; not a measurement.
{"material": "amorphous SiO₂/largely crystalline HfO₂ with an oxide layer of 50% Na and 50% Zr", "family": "dipole layers between amorphous silica and largely crystalline hafnia", "design": {"dopant": "Zr", "codopant": "Na", "share": 50}, "added_cations_1e14_per_cm2": {"Na": 3.63, "Zr": 3.63}, "method": "Learned potentials made this structure. NEP89 quenched the two films, and PET-MAD relaxed them, and then, with every mass set to 25 u, melted the middle of the stack at 5000 K, held it at 3200 K for 4.5 ps, cooled it to 1400 K in 9 ps and then to 100 K, and relaxed it. r²SCAN at 500 eV (PAW, Γ point, dipole correction) then relaxed it for up to 12 steps, towards 0.12 eV/Å. Atoms tagged 0 stayed where the potentials put them, and those tagged 2 moved as one body. The undoped stacks' and crystalline oxides' values were calculated beforehand in the DFT code, with the same PAW files. A threshold shift is the vacuum step of a blank, which is the same stack with a layer of HfO₂, less this stack's.", "check_against_measurements": "This method missed its check: for six elements, differences between mean shifts were 0.32 V off, where 0.25 was allowed and predicting no change gives 0.44. That supports a large change's direction, and not its size. The other quantities are unchecked. No measured shift was compared for Na. No measured shift was compared for Zr.", "limits": "There is no silicon channel, gate metal or fixed charge, and the layer was put at the interface by hand. The potentials have no explicit long-range electrostatics. PET-MAD's energies favour large dipoles more than r²SCAN's do, so it probably exaggerates differences between layers. The slab's free faces can set its gap. The melt's height is fixed by an assumed volume for each oxide, which the added thickness mostly repeats.", "note": "This is one small glass. Its step scatters from glass to glass by 0.6 to 1.2 V, depending on the layer, so only the mean of many is a prediction. A state's shares are as the DFT code divides it among the atoms, and another division would give other shares.", "zero_of_the_shifts": "The blank only adds HfO₂ to HfO₂, which should shift nothing, yet its vacuum step lies 0.26 ± 0.05 V from that of the stack with no layer, for an unknown cause. So the zero of these shifts is unsure by about that much, and those from the blank were mostly more negative than the measured ones.", "threshold_shift_of_all_cells_V": {"mean": -0.966, "standard_error": 0.083, "cells": 127, "mean_from_the_stack_with_no_layer": -0.701}, "r2SCAN": {"vacuum_step_hafnia_less_silica_eV": -0.794, "slab_gap_eV": 4.178, "highest_filled_state_shares": {"O": 0.91, "Si": 0.01, "Hf": 0.06, "Na": 0.01, "Zr": 0.0}, "lowest_empty_state_shares": {"O": 0.4, "Si": 0.0, "Hf": 0.59, "Na": 0.0, "Zr": 0.01}, "threshold_shift_V": -0.886, "largest_force_left_eV_per_angstrom": 0.095, "dopants": {"Na": {"effective_coordination_number": 4.38, "oxygen_bond_angstrom": 2.402, "share_of_its_oxygens_on_Si": 0.59, "share_of_its_oxygens_on_Hf": 0.53}, "Zr": {"effective_coordination_number": 5.09, "oxygen_bond_angstrom": 2.062, "share_of_its_oxygens_on_Si": 0.33, "share_of_its_oxygens_on_Hf": 0.61}}, "Si_O_Si_bridges": 41, "oxygens_on_one_Si": 14, "O_O_bonds": 0}, "structure_from_the_learned_potentials": {"cell_angstrom": [10.5, 10.5, 29.0], "elements": "O O Si O O Si O Si Si O O O Si O O O O O O O O O O Si O O O O O Si Si O Si Si O O O O Si O O O O Si Si O Si Si Si O O Si Si O Si O O O Si O O O Si O Si O O Si O O O Si O O Hf O O O Hf O Hf O O O O O O Hf O O Hf O O O O O Hf O Hf O Hf O Hf O Hf Hf O Hf Hf Hf O Hf O O Hf O O Hf O Hf O Hf O O O O O O O O Hf Hf O Hf O O O O Hf O Hf O O O Na Na O Zr Zr O O Zr O O Na Zr O O O O Na O", "tags": "101110010000011110111100011001100101111000100010100000101101001000011010121221211211122112111121122211222212222121212122112212211112111222211212111111111111111111", "positions_angstrom": [[6.792, 7.011, 11.216], [4.267, 9.809, 8.856], [2.27, 1.379, 11.768], [10.193, 3.22, 13.706], [0.749, 1.962, 11.655], [1.011, 0.326, 6.809], [6.202, 9.382, 6.936], [7.362, 0.294, 12.206], [4.406, 6.244, 7.277], [1.91, 1.123, 5.707], [3.037, 5.492, 7.668], [6.726, 3.792, 5.248], [10.164, 8.204, 6.696], [1.104, 6.46, 9.98], [5.888, 0.144, 12.85], [2.505, 0.223, 12.881], [9.032, 3.526, 11.357], [7.624, 4.59, 7.666], [2.541, 8.634, 10.32], [7.829, 9.474, 11.337], [3.37, 2.517, 12.149], [2.602, 0.788, 10.298], [8.337, 10.475, 7.926], [10.288, 6.881, 9.237], [7.386, 8.302, 8.974], [0.96, 4.57, 11.83], [8.459, 0.766, 13.275], [5.408, 3.419, 7.529], [9.9, 5.67, 8.231], [3.009, 7.64, 11.542], [5.836, 7.18, 12.511], [10.489, 1.35, 7.514], [3.357, 1.663, 6.234], [1.819, 5.183, 10.609], [8.288, 2.269, 6.594], [3.152, 5.984, 11.15], [2.032, 4.039, 9.472], [5.691, 4.216, 20.139], [7.818, 8.066, 10.515], [9.252, 4.658, 5.744], [2.946, 2.609, 7.515], [0.332, 9.541, 6.083], [4.527, 8.017, 12.027], [2.288, 4.052, 7.843], [7.985, 3.82, 6.276], [8.599, 2.178, 9.23], [7.873, 2.799, 10.499], [4.647, 9.438, 7.315], [2.756, 9.976, 9.406], [0.233, 6.815, 6.061], [1.908, 10.267, 8.033], [6.268, 4.406, 8.519], [8.918, 1.454, 7.832], [4.84, 5.424, 5.912], [0.482, 4.235, 17.195], [10.433, 8.205, 8.31], [2.06, 7.77, 12.821], [6.641, 3.837, 9.999], [7.622, 9.087, 7.589], [9.23, 7.266, 10.411], [4.16, 0.255, 6.462], [5.475, 5.844, 8.486], [10.464, 3.299, 12.139], [4.175, 7.852, 7.068], [10.364, 5.351, 6.699], [8.543, 8.26, 6.536], [1.026, 4.237, 6.842], [5.588, 4.697, 14.411], [5.319, 5.772, 13.157], [4.233, 2.712, 5.318], [7.115, 1.595, 11.219], [5.255, 3.833, 5.933], [2.451, 7.632, 18.817], [6.659, 0.754, 23.692], [6.428, 2.428, 19.514], [6.662, 4.254, 23.702], [1.408, 0.752, 23.693], [0.173, 0.21, 14.771], [2.703, 9.495, 23.323], [5.085, 7.79, 16.136], [9.198, 7.105, 18.455], [9.429, 2.502, 21.933], [7.759, 0.545, 19.236], [0.229, 5.65, 18.072], [4.392, 1.063, 15.149], [9.1, 7.754, 23.745], [6.707, 6.001, 21.74], [4.753, 1.682, 13.464], [0.42, 0.807, 19.954], [6.704, 9.504, 21.735], [6.181, 6.106, 19.46], [10.175, 9.103, 18.077], [0.484, 4.253, 20.232], [5.251, 7.806, 20.133], [6.708, 2.511, 21.738], [2.769, 8.97, 15.661], [1.537, 5.979, 19.677], [1.456, 5.998, 21.74], [2.706, 2.498, 23.326], [6.66, 7.755, 23.694], [1.204, 9.352, 19.419], [7.782, 5.573, 18.301], [7.955, 9.501, 23.319], [4.176, 9.497, 21.933], [0.042, 0.752, 22.219], [7.956, 2.5, 23.323], [2.511, 10.121, 18.284], [7.956, 6.001, 23.325], [2.704, 5.996, 23.328], [0.041, 7.751, 22.219], [3.849, 7.748, 23.75], [9.298, 1.784, 14.756], [3.854, 4.247, 23.752], [9.662, 3.985, 16.308], [5.29, 7.749, 22.222], [0.117, 7.566, 20.079], [4.178, 5.999, 21.94], [7.659, 3.971, 16.818], [1.407, 7.748, 23.695], [0.044, 4.252, 22.223], [1.946, 4.423, 16.562], [1.898, 2.764, 19.636], [9.1, 0.749, 23.744], [9.427, 9.502, 21.927], [7.62, 9.484, 15.693], [3.848, 0.743, 23.746], [1.458, 2.508, 21.739], [4.895, 5.771, 18.031], [8.254, 2.994, 18.68], [5.382, 0.819, 20.15], [6.367, 9.535, 19.584], [5.295, 4.251, 22.227], [7.602, 2.472, 15.55], [9.45, 1.409, 18.586], [5.897, 3.107, 17.634], [4.18, 2.501, 21.939], [1.454, 9.499, 21.736], [9.103, 4.249, 23.746], [5.289, 0.749, 22.22], [7.628, 7.92, 19.317], [3.667, 8.675, 17.426], [1.411, 4.251, 23.701], [0.117, 8.155, 14.871], [9.428, 6.001, 21.936], [4.712, 9.313, 14.33], [4.799, 4.247, 11.478], [6.634, 7.931, 13.666], [1.554, 9.302, 14.164], [6.906, 7.6, 15.615], [5.837, 3.36, 13.528], [2.854, 4.586, 19.298], [9.574, 9.348, 16.067], [5.318, 9.651, 17.953], [0.546, 2.84, 18.118], [2.138, 5.6, 14.538], [3.934, 4.076, 17.434], [8.752, 7.375, 16.579], [3.392, 2.389, 18.437], [9.403, 0.919, 16.735], [6.835, 5.289, 15.343], [6.166, 0.794, 16.452], [4.312, 4.498, 15.364]]}, "structure_after_r2SCAN": {"cell_angstrom": [10.5, 10.5, 29.0], "elements": "O O Si O O Si O Si Si O O O Si O O O O O O O O O O Si O O O O O Si Si O Si Si O O O O Si O O O O Si Si O Si Si Si O O Si Si O Si O O O Si O O O Si O Si O O Si O O O Si O O Hf O O O Hf O Hf O O O O O O Hf O O Hf O O O O O Hf O Hf O Hf O Hf O Hf Hf O Hf Hf Hf O Hf O O Hf O O Hf O Hf O Hf O O O O O O O O Hf Hf O Hf O O O O Hf O Hf O O O Na Na O Zr Zr O O Zr O O Na Zr O O O O Na O", "tags": "101110010000011110111100011001100101111000100010100000101101001000011010121221211211122112111121122211222212222121212122112212211112111222211212111111111111111111", "positions_angstrom": [[6.768, 6.928, 11.169], [4.267, 9.809, 8.856], [2.179, 1.381, 11.749], [10.173, 3.137, 13.72], [0.634, 1.889, 11.612], [1.011, 0.326, 6.809], [6.202, 9.382, 6.936], [7.262, 0.252, 12.192], [4.406, 6.244, 7.277], [1.91, 1.123, 5.707], [3.037, 5.492, 7.668], [6.726, 3.792, 5.248], [10.164, 8.204, 6.696], [1.087, 6.426, 9.987], [5.788, 0.08, 12.827], [2.511, 0.296, 12.929], [8.924, 3.459, 11.414], [7.624, 4.59, 7.666], [2.555, 8.561, 10.264], [7.764, 9.414, 11.363], [3.219, 2.564, 12.102], [2.539, 0.714, 10.32], [8.337, 10.475, 7.926], [10.288, 6.881, 9.237], [7.386, 8.302, 8.974], [0.857, 4.508, 11.802], [8.367, 0.757, 13.242], [5.408, 3.419, 7.529], [9.9, 5.67, 8.231], [2.982, 7.586, 11.521], [5.802, 7.049, 12.469], [10.489, 1.35, 7.514], [3.357, 1.663, 6.234], [1.766, 5.129, 10.622], [8.288, 2.269, 6.594], [3.09, 5.918, 11.187], [2.02, 4.016, 9.465], [5.549, 4.096, 20.116], [7.786, 8.024, 10.517], [9.252, 4.658, 5.744], [2.946, 2.609, 7.515], [0.332, 9.541, 6.083], [4.508, 7.916, 11.996], [2.288, 4.052, 7.843], [7.985, 3.82, 6.276], [8.599, 2.178, 9.23], [7.812, 2.738, 10.495], [4.647, 9.438, 7.315], [2.749, 9.934, 9.4], [0.233, 6.815, 6.061], [1.908, 10.267, 8.033], [6.268, 4.406, 8.519], [8.918, 1.454, 7.832], [4.84, 5.424, 5.912], [0.318, 4.102, 17.171], [10.433, 8.205, 8.31], [2.019, 7.805, 12.773], [6.612, 3.802, 9.987], [7.622, 9.087, 7.589], [9.221, 7.261, 10.405], [4.16, 0.255, 6.462], [5.475, 5.844, 8.486], [10.376, 3.229, 12.143], [4.175, 7.852, 7.068], [10.364, 5.351, 6.699], [8.543, 8.26, 6.536], [1.026, 4.237, 6.842], [5.434, 4.564, 14.368], [5.272, 5.631, 13.084], [4.233, 2.712, 5.318], [7.032, 1.51, 11.146], [5.255, 3.833, 5.933], [2.28, 7.476, 18.794], [6.511, 0.627, 23.673], [6.291, 2.309, 19.5], [6.514, 4.126, 23.683], [1.26, 0.625, 23.674], [0.092, 0.148, 14.76], [2.555, 9.367, 23.304], [5.048, 7.668, 16.138], [9.055, 6.99, 18.432], [9.281, 2.374, 21.914], [7.628, 0.402, 19.22], [0.061, 5.502, 18.054], [4.281, 0.924, 15.168], [8.952, 7.626, 23.726], [6.559, 5.873, 21.721], [4.514, 1.509, 13.455], [0.292, 0.685, 19.92], [6.556, 9.376, 21.716], [6.025, 5.986, 19.424], [10.056, 8.991, 18.056], [0.32, 4.113, 20.211], [5.098, 7.685, 20.106], [6.56, 2.383, 21.719], [2.707, 8.848, 15.67], [1.368, 5.836, 19.661], [1.308, 5.871, 21.721], [2.558, 2.37, 23.307], [6.512, 7.628, 23.674], [1.085, 9.205, 19.392], [7.619, 5.466, 18.242], [7.807, 9.373, 23.3], [4.028, 9.369, 21.914], [-0.106, 0.624, 22.2], [7.808, 2.372, 23.304], [2.428, 9.954, 18.298], [7.808, 5.873, 23.306], [2.556, 5.868, 23.309], [-0.107, 7.623, 22.2], [3.701, 7.62, 23.731], [9.209, 1.716, 14.76], [3.706, 4.119, 23.733], [9.508, 3.843, 16.271], [5.142, 7.621, 22.203], [-0.048, 7.427, 20.057], [4.03, 5.871, 21.92], [7.489, 3.829, 16.797], [1.259, 7.62, 23.676], [-0.103, 4.124, 22.204], [1.78, 4.294, 16.532], [1.725, 2.622, 19.609], [8.952, 0.621, 23.725], [9.279, 9.375, 21.908], [7.54, 9.338, 15.629], [3.7, 0.615, 23.727], [1.31, 2.38, 21.72], [4.702, 5.684, 18.026], [8.103, 2.845, 18.646], [5.243, 0.701, 20.13], [6.228, 9.414, 19.567], [5.147, 4.123, 22.208], [7.48, 2.331, 15.54], [9.306, 1.256, 18.562], [5.738, 3.008, 17.626], [4.032, 2.373, 21.92], [1.306, 9.371, 21.717], [8.956, 4.122, 23.727], [5.142, 0.621, 22.201], [7.477, 7.795, 19.275], [3.578, 8.493, 17.438], [1.263, 4.123, 23.682], [0.066, 8.091, 14.806], [9.28, 5.873, 21.917], [4.703, 9.176, 14.357], [4.718, 4.099, 11.452], [6.589, 7.776, 13.641], [1.509, 9.262, 14.184], [6.846, 7.43, 15.59], [5.627, 3.19, 13.533], [2.68, 4.451, 19.261], [9.482, 9.236, 16.028], [5.197, 9.527, 17.936], [0.381, 2.712, 18.089], [1.954, 5.358, 14.467], [3.758, 3.964, 17.405], [8.698, 7.256, 16.54], [3.204, 2.276, 18.377], [9.263, 0.782, 16.71], [6.69, 5.131, 15.308], [6.09, 0.641, 16.416], [4.144, 4.444, 15.322]]}, "run_times": ["melt and quench of 2 cells with the learned potential PET-MAD, 64 runs (162 atoms): 2,088 to 6,656 s each on 4 vCPUs (AMD EPYC, Intel Xeon).", "r²SCAN relaxation, 127 runs (162 atoms): 109 to 982 s each on 16 vCPUs (AMD EPYC, Intel Xeon).", "HSE06 single point, 4 runs (162 atoms): 477 to 1,001 s each on 16 vCPUs (AMD EPYC, Intel Xeon)."]}